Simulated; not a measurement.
{"formula": "Ti4CO5", "space_group": "C2/m", "property": "surface energy and work function", "of": {"face": "(0 0 1)", "termination": "half a plane of O, with O at 1.08 Å and Ti at 1.42 Å beneath it as cut"}, "method": {"name": "r²SCAN+U (U = 1.4 eV on Ti) on a slab", "program": "dft", "known_error": "In our r²SCAN tests, work functions were 0.2 eV too low on average and up to 0.7 (37 faces of 16 crystals), and five elements' mean surface energies within 21% of measurement; compounds' are untested. No slab in those tests had a U."}, "notes": ["The surface stress is rough: in our test on one face of a metal, it went from 0.8 to 1.9 N/m with the mesh and the thickness.", "The cut leaves half of one plane on each side, and a face that ends in a whole plane can have very different values.", "The cut breaks 10.5 Ti–O (2.09 Å) bonds per nm², for the two new faces together.", "With a U, the d or f electrons at a face may have several states, and no other was sought."], "caution": "The crystal's structure or ground state is in some doubt; see the notes after the results.", "structure": {"cell": {"a": 12.669, "b": 2.996, "c": 5.975, "beta": 105.33}, "sites": [["Ti", "4i", 0.17, 0, 0.119], ["Ti", "4i", 0.4956, 0, 0.2541], ["C", "2a", 0, 0, 0], ["O", "2c", 0, 0, 0.5], ["O", "4i", 0.3327, 0, 0.1271], ["O", "4i", 0.3377, 0, 0.6876]], "relaxed_in": "r²SCAN+U (U = 1.4 eV on Ti)", "starting_structure": "a calculated one from the Alexandria database", "slab": {"atoms": 60, "thickness_A": 17.3, "surface_cell": {"a": 5.99, "b": 6.51, "gamma": 76.7}}}, "values": {"surface_energy_J_per_m2": 0.84, "work_function_eV": 4.79, "tensile_surface_stress_averaged_over_directions_N_per_m": -0.9, "outer_atoms_move_out_from_slab_middle_A": {"O": -0.22}}, "ground_state": {"method": "r²SCAN+U", "program": "dft", "energy_above_hull_meV_per_atom": 53, "magnetic_order": "none"}, "notes_on_the_results": {"notes": ["The slab is bare and stoichiometric. A learned potential (PET-OMat) chose its cut and starting positions, from which r²SCAN+U relaxed it. A reconstruction may have been missed, and no other thickness was tried.", "Another cut of this face gives 1.02 J/m², as the mean of its two sides.", "The remaining notes are on the crystal's structure and ground state.", "The crystal comes out as a metal with its U, which suits insulators: a U favours moments, and an order of charges or orbitals that would open a gap can be missed."]}, "run_times": {"this_property": ["The learned potential PET-OMat, first guess at the structure, which DFT may not use (10 atoms): 9 s on 4 vCPUs (AMD EPYC).", "The learned potential PET-OMat, screening and relaxations of candidate slabs, 3 runs (at most 112 atoms): from 39 s (1 face) to 3.5 min (16 faces) on 16 vCPUs, summing to 6.2 min.", "r²SCAN+U relaxation in a fixed cell, 4 runs (cell with vacuum): from 32 s (30 atoms, 91 k-points, 6 steps) to 2.3 min (60 atoms, 42 k-points, 11 steps) on 16 vCPUs (AMD EPYC), summing to 5.9 min.", "r²SCAN+U single point, 8 runs: from 30 s (10 atoms, 2,090 k-points) to 1.9 min (60 atoms, 90 k-points, cell with vacuum) on 16 vCPUs, summing to 9.2 min.", "Together these used 5.7 vCPU-hours.", "These runs were for 4 cuts of its faces together."]}}